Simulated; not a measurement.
{"material": "amorphous Hf₀.₈Y₀.₂O₁.₉ on 4H-SiC", "family": "amorphous insulators on GaN and silicon carbide", "design": {"channel": "4H-SiC", "host": "Hf", "guest": "Y", "share": 0.2, "nitrogen": 0}, "what": "one periodic stack of amorphous Hf₀.₈Y₀.₂O₁.₉ and 4H-SiC(0001), with two interfaces", "formula": "Hf24Y6C120H24O69Si120", "method": "Quenched from the melt with the learned potential PET-MAD, and partly relaxed in r²SCAN with the channel's inner planes held. The barriers use this stack's line-up, HSE06 edges for the channel, and dielectric-dependent PBE0 edges for the vibrating glass. The channel is two mirrored halves, whose backs are capped with hydrogen and face each other across a gap.", "check_against_measurements": {"summary": "Barriers for holes were compared with 18 photoemission values from three groups, mostly of simple oxides on GaN. A change of insulator within one group's values was 0.63 eV off, against 1.03 eV for predicting no change, but among the metal oxides alone it was hardly better than predicting no change. Barriers for electrons failed the same check (1.6 eV off, no better than no change), and oxynitrides, the interface's own dipole and the other properties are unchecked.", "properties": {"barrier for holes": {"bar": "missed, with an error in a change of 0.63 eV, where 0.5 was allowed and predicting no change gives 1.03", "least_change_taken_as_resolved": "0.65 eV"}}, "failed": {"barrier for electrons": "an error in a change of 1.63 eV, against a bar of 0.50 and 1.60 for predicting no change"}}, "known_limit": "Against 12 measured cases on GaN and SiC, ten of this method's conduction edges were within about 0.8 eV, as often high as low. MgO's was about 3 eV too low, and that of an oxide of Al and Ti 1.5 eV too high. So a change in the barrier for electrons between insulators was no better than predicting none.", "caveats": ["By our own rule, a cell is partly crystallised if its cations' strongest Bragg peak is over half a perfect crystal's. Glassy ones have 0.15 to 0.4 of it, and some lie between.", "The hybrid's gaps of these glasses can miss those of real films by about 2 eV either way. Silica's is 9.9 eV against a measured 8.9 (Afanas'ev and Stesmans, 2000), and MgO's barriers on GaN are 2.3 eV for holes and 0.1 for electrons, against a measured 1.2 and 2.8 (Supardan and colleagues, 2019)."], "against_photoemission": "This very pair wasn't compared. In the check's HfO₂ on 4H-SiC, the insulator's conduction edge over the channel's valence edge is 0.23 eV above one group's measured value, and the barrier for holes is 0.57 eV above one group's measured value. This design may miss by another amount.", "quench_ps": 13.8, "partly_crystallised": false, "strongest_bragg_peak_of_the_cations": 0.361, "barriers_ev": {"electrons": 1.004, "holes": 2.133}, "r2scan_gap_at_one_k_point_ev": 2.96, "largest_force_left_ev_angstrom": 0.124, "structure_from_learned_potential": {"lattice_angstrom": [[9.228, 5.328, 0.0], [-9.228, 5.328, 0.0], [0.0, 0.0, 44.189]], "sites_fractional": [["Si", 0.0036, 0.5045, 0.6208], ["Si", 0.1698, 0.8428, 0.6207], ["Si", 0.9988, 0.0048, 0.6189], ["Si", 0.1719, 0.3425, 0.621], ["Si", 0.337, 0.6755, 0.6206], ["Si", 0.3348, 0.1744, 0.6213], ["Si", 0.5029, 0.5061, 0.6194], ["Si", 0.6756, 0.8385, 0.6201], ["Si", 0.5075, 0.0054, 0.6201], ["Si", 0.6631, 0.3333, 0.6203], ["Si", 0.8352, 0.6657, 0.6201], ["Si", 0.8363, 0.1739, 0.6213], ["C", 0.1687, 0.6738, 0.6068], ["C", 0.338, 0.0071, 0.607], ["C", 0.1685, 0.1726, 0.6066], ["C", 0.3361, 0.508, 0.606], ["C", 0.5052, 0.8371, 0.6065], ["C", 0.4993, 0.3369, 0.6058], ["C", 0.6713, 0.6703, 0.6057], ["C", 0.8353, 0.0069, 0.6054], ["C", 0.6693, 0.1708, 0.6058], ["C", 0.8349, 0.4999, 0.6064], ["C", 0.0011, 0.8363, 0.6063], ["C", 0.0042, 0.3391, 0.6067], ["Si", 0.1668, 0.6678, 0.5635], ["Si", 0.3343, 0.0016, 0.5636], ["Si", 0.1671, 0.1681, 0.5635], ["Si", 0.3335, 0.5015, 0.5633], ["Si", 0.5009, 0.8337, 0.5634], ["Si", 0.4995, 0.3334, 0.5632], ["Si", 0.6675, 0.6673, 0.5631], ["Si", 0.8334, 0.0014, 0.5631], ["Si", 0.6671, 0.1672, 0.5633], ["Si", 0.8336, 0.4996, 0.5634], ["Si", 0.0001, 0.8335, 0.5633], ["Si", 0.0006, 0.3341, 0.5636], ["C", 0.1667, 0.5, 0.5491], ["C", 0.3333, 0.8333, 0.5491], ["C", 0.1667, 1.0, 0.5491], ["C", 0.3333, 0.3333, 0.5491], ["C", 0.5, 0.6667, 0.5491], ["C", 0.5, 0.1667, 0.5491], ["C", 0.6667, 0.5, 0.5491], ["C", 0.8333, 0.8333, 0.5491], ["C", 0.6667, 1.0, 0.5491], ["C", 0.8333, 0.3333, 0.5491], ["C", 0.0, 0.6667, 0.5491], ["C", 0.0, 0.1667, 0.5491], ["Si", 0.1667, 0.5, 0.5062], ["Si", 0.3333, 0.8333, 0.5062], ["Si", 0.1667, 1.0, 0.5062], ["Si", 0.3333, 0.3333, 0.5062], ["Si", 0.5, 0.6667, 0.5062], ["Si", 0.5, 0.1667, 0.5062], ["Si", 0.6667, 0.5, 0.5062], ["Si", 0.8333, 0.8333, 0.5062], ["Si", 0.6667, 1.0, 0.5062], ["Si", 0.8333, 0.3333, 0.5062], ["Si", 0.0, 0.6667, 0.5062], ["Si", 0.0, 0.1667, 0.5062], ["C", 0.1667, 0.6667, 0.4919], ["C", 0.3333, 0.0, 0.4919], ["C", 0.1667, 0.1667, 0.4919], ["C", 0.3333, 0.5, 0.4919], ["C", 0.5, 0.8333, 0.4919], ["C", 0.5, 0.3333, 0.4919], ["C", 0.6667, 0.6667, 0.4919], ["C", 0.8333, 0.0, 0.4919], ["C", 0.6667, 0.1667, 0.4919], ["C", 0.8333, 0.5, 0.4919], ["C", 0.0, 0.8333, 0.4919], ["C", 0.0, 0.3333, 0.4919], ["Si", 0.1667, 0.6667, 0.4492], ["Si", 0.3333, 0.0, 0.4492], ["Si", 0.1667, 0.1667, 0.4492], ["Si", 0.3333, 0.5, 0.4492], ["Si", 0.5, 0.8333, 0.4492], ["Si", 0.5, 0.3333, 0.4492], ["Si", 0.6667, 0.6667, 0.4492], ["Si", 0.8333, 0.0, 0.4492], ["Si", 0.6667, 0.1667, 0.4492], ["Si", 0.8333, 0.5, 0.4492], ["Si", 0.0, 0.8333, 0.4492], ["Si", 0.0, 0.3333, 0.4492], ["C", 1.0, 0.5, 0.4351], ["C", 0.1667, 0.8333, 0.4351], ["C", 0.0, 0.0, 0.4351], ["C", 0.1667, 0.3333, 0.4351], ["C", 0.3333, 0.6667, 0.4351], ["C", 0.3333, 0.1667, 0.4351], ["C", 0.5, 0.5, 0.4351], ["C", 0.6667, 0.8333, 0.4351], ["C", 0.5, 1.0, 0.4351], ["C", 0.6667, 0.3333, 0.4351], ["C", 0.8333, 0.6667, 0.4351], ["C", 0.8333, 0.1667, 0.4351], ["Si", 1.0, 0.5, 0.3922], ["Si", 0.1667, 0.8333, 0.3922], ["Si", 0.0, 0.0, 0.3922], ["Si", 0.1667, 0.3333, 0.3922], ["Si", 0.3333, 0.6667, 0.3922], ["Si", 0.3333, 0.1667, 0.3922], ["Si", 0.5, 0.5, 0.3922], ["Si", 0.6667, 0.8333, 0.3922], ["Si", 0.5, 1.0, 0.3922], ["Si", 0.6667, 0.3333, 0.3922], ["Si", 0.8333, 0.6667, 0.3922], ["Si", 0.8333, 0.1667, 0.3922], ["C", 0.1667, 0.6667, 0.378], ["C", 0.3333, 0.0, 0.378], ["C", 0.1667, 0.1667, 0.378], ["C", 0.3333, 0.5, 0.378], ["C", 0.5, 0.8333, 0.378], ["C", 0.5, 0.3333, 0.378], ["C", 0.6667, 0.6667, 0.378], ["C", 0.8333, 0.0, 0.378], ["C", 0.6667, 0.1667, 0.378], ["C", 0.8333, 0.5, 0.378], ["C", 0.0, 0.8333, 0.378], ["C", 0.0, 0.3333, 0.378], ["H", 0.1667, 0.6667, 0.3538], ["H", 0.3333, 0.0, 0.3538], ["H", 0.1667, 0.1667, 0.3538], ["H", 0.3333, 0.5, 0.3538], ["H", 0.5, 0.8333, 0.3538], ["H", 0.5, 0.3333, 0.3538], ["H", 0.6667, 0.6667, 0.3538], ["H", 0.8333, 0.0, 0.3538], ["H", 0.6667, 0.1667, 0.3538], ["H", 0.8333, 0.5, 0.3538], ["H", 0.0, 0.8333, 0.3538], ["H", 0.0, 0.3333, 0.3538], ["Si", 0.9944, 0.4984, 0.0014], ["Si", 0.1651, 0.8319, 0.9996], ["Si", 0.9982, 0.996, 0.9989], ["Si", 0.1623, 0.3328, 0.9989], ["Si", 0.327, 0.6629, 0.9981], ["Si", 0.3307, 0.1641, 0.0008], ["Si", 0.4951, 0.4973, 0.9997], ["Si", 0.666, 0.8311, 0.0006], ["Si", 0.4978, 0.9966, 0.9996], ["Si", 0.6563, 0.3291, 0.9996], ["Si", 0.8314, 0.665, 0.0011], ["Si", 0.8317, 0.1666, 0.0003], ["C", 0.1636, 0.6652, 0.014], ["C", 0.3323, 0.9983, 0.014], ["C", 0.1631, 0.1653, 0.0129], ["C", 0.3294, 0.4985, 0.0133], ["C", 0.4962, 0.8287, 0.0132], ["C", 0.4946, 0.3316, 0.0147], ["C", 0.6634, 0.6637, 0.014], ["C", 0.8331, 0.9994, 0.014], ["C", 0.6636, 0.1656, 0.0137], ["C", 0.8266, 0.4957, 0.0141], ["C", 0.9986, 0.8317, 0.0144], ["C", 0.9974, 0.3323, 0.0142], ["Si", 0.1666, 0.6667, 0.0568], ["Si", 0.3334, 0.9997, 0.0569], ["Si", 0.1658, 0.1665, 0.0565], ["Si", 0.3326, 0.4999, 0.0565], ["Si", 0.499, 0.8322, 0.0566], ["Si", 0.4991, 0.333, 0.0572], ["Si", 0.6659, 0.6661, 0.057], ["Si", 0.8336, 0.0, 0.0569], ["Si", 0.6661, 0.1666, 0.0568], ["Si", 0.832, 0.499, 0.0571], ["Si", 0.9999, 0.8333, 0.057], ["Si", 0.9998, 0.3331, 0.0571], ["C", 0.1667, 0.5, 0.0711], ["C", 0.3333, 0.8333, 0.0711], ["C", 0.1667, 1.0, 0.0711], ["C", 0.3333, 0.3333, 0.0711], ["C", 0.5, 0.6667, 0.0711], ["C", 0.5, 0.1667, 0.0711], ["C", 0.6667, 0.5, 0.0711], ["C", 0.8333, 0.8333, 0.0711], ["C", 0.6667, 1.0, 0.0711], ["C", 0.8333, 0.3333, 0.0711], ["C", 0.0, 0.6667, 0.0711], ["C", 0.0, 0.1667, 0.0711], ["Si", 0.1667, 0.5, 0.114], ["Si", 0.3333, 0.8333, 0.114], ["Si", 0.1667, 1.0, 0.114], ["Si", 0.3333, 0.3333, 0.114], ["Si", 0.5, 0.6667, 0.114], ["Si", 0.5, 0.1667, 0.114], ["Si", 0.6667, 0.5, 0.114], ["Si", 0.8333, 0.8333, 0.114], ["Si", 0.6667, 1.0, 0.114], ["Si", 0.8333, 0.3333, 0.114], ["Si", 0.0, 0.6667, 0.114], ["Si", 0.0, 0.1667, 0.114], ["C", 0.1667, 0.6667, 0.1282], ["C", 0.3333, 0.0, 0.1282], ["C", 0.1667, 0.1667, 0.1282], ["C", 0.3333, 0.5, 0.1282], ["C", 0.5, 0.8333, 0.1282], ["C", 0.5, 0.3333, 0.1282], ["C", 0.6667, 0.6667, 0.1282], ["C", 0.8333, 0.0, 0.1282], ["C", 0.6667, 0.1667, 0.1282], ["C", 0.8333, 0.5, 0.1282], ["C", 0.0, 0.8333, 0.1282], ["C", 0.0, 0.3333, 0.1282], ["Si", 0.1667, 0.6667, 0.171], ["Si", 0.3333, 0.0, 0.171], ["Si", 0.1667, 0.1667, 0.171], ["Si", 0.3333, 0.5, 0.171], ["Si", 0.5, 0.8333, 0.171], ["Si", 0.5, 0.3333, 0.171], ["Si", 0.6667, 0.6667, 0.171], ["Si", 0.8333, 0.0, 0.171], ["Si", 0.6667, 0.1667, 0.171], ["Si", 0.8333, 0.5, 0.171], ["Si", 0.0, 0.8333, 0.171], ["Si", 0.0, 0.3333, 0.171], ["C", 1.0, 0.5, 0.1851], ["C", 0.1667, 0.8333, 0.1851], ["C", 0.0, 0.0, 0.1851], ["C", 0.1667, 0.3333, 0.1851], ["C", 0.3333, 0.6667, 0.1851], ["C", 0.3333, 0.1667, 0.1851], ["C", 0.5, 0.5, 0.1851], ["C", 0.6667, 0.8333, 0.1851], ["C", 0.5, 1.0, 0.1851], ["C", 0.6667, 0.3333, 0.1851], ["C", 0.8333, 0.6667, 0.1851], ["C", 0.8333, 0.1667, 0.1851], ["Si", 1.0, 0.5, 0.2279], ["Si", 0.1667, 0.8333, 0.2279], ["Si", 0.0, 0.0, 0.2279], ["Si", 0.1667, 0.3333, 0.2279], ["Si", 0.3333, 0.6667, 0.2279], ["Si", 0.3333, 0.1667, 0.2279], ["Si", 0.5, 0.5, 0.2279], ["Si", 0.6667, 0.8333, 0.2279], ["Si", 0.5, 1.0, 0.2279], ["Si", 0.6667, 0.3333, 0.2279], ["Si", 0.8333, 0.6667, 0.2279], ["Si", 0.8333, 0.1667, 0.2279], ["C", 0.1667, 0.6667, 0.2422], ["C", 0.3333, 0.0, 0.2422], ["C", 0.1667, 0.1667, 0.2422], ["C", 0.3333, 0.5, 0.2422], ["C", 0.5, 0.8333, 0.2422], ["C", 0.5, 0.3333, 0.2422], ["C", 0.6667, 0.6667, 0.2422], ["C", 0.8333, 0.0, 0.2422], ["C", 0.6667, 0.1667, 0.2422], ["C", 0.8333, 0.5, 0.2422], ["C", 0.0, 0.8333, 0.2422], ["C", 0.0, 0.3333, 0.2422], ["H", 0.1667, 0.6667, 0.2664], ["H", 0.3333, 0.0, 0.2664], ["H", 0.1667, 0.1667, 0.2664], ["H", 0.3333, 0.5, 0.2664], ["H", 0.5, 0.8333, 0.2664], ["H", 0.5, 0.3333, 0.2664], ["H", 0.6667, 0.6667, 0.2664], ["H", 0.8333, 0.0, 0.2664], ["H", 0.6667, 0.1667, 0.2664], ["H", 0.8333, 0.5, 0.2664], ["H", 0.0, 0.8333, 0.2664], ["H", 0.0, 0.3333, 0.2664], ["Y", 0.762, 0.9893, 0.8644], ["Y", 0.8122, 0.4495, 0.6877], ["O", 0.0273, 0.4017, 0.7194], ["O", 0.7687, 0.441, 0.7852], ["O", 0.5019, 0.5068, 0.656], ["Y", 0.4735, 0.6934, 0.7431], ["O", 0.3342, 0.4951, 0.711], ["O", 0.068, 0.459, 0.8344], ["O", 0.6403, 0.8051, 0.711], ["O", 0.5914, 0.3339, 0.9022], ["Hf", 0.6745, 0.0069, 0.9392], ["Hf", 0.9084, 0.4166, 0.7571], ["O", 0.7455, 0.626, 0.906], ["O", 0.548, 0.5581, 0.7696], ["O", 0.0205, 0.8764, 0.9082], ["Hf", 0.6393, 0.4535, 0.7489], ["O", 0.1716, 0.4442, 0.8943], ["Hf", 0.7641, 0.7448, 0.6896], ["O", 0.9946, 0.0003, 0.6557], ["O", 0.2688, 0.9769, 0.7132], ["O", 0.411, 0.7706, 0.7855], ["O", 0.326, 0.6896, 0.6585], ["O", 0.172, 0.8422, 0.9629], ["Hf", 0.3497, 0.8759, 0.6861], ["O", 0.8105, 0.9687, 0.8182], ["Hf", 0.1414, 0.4915, 0.937], ["O", 0.9658, 0.8545, 0.7095], ["O", 0.2963, 0.9573, 0.7714], ["O", 0.883, 0.5808, 0.7332], ["O", 0.24, 0.4167, 0.7745], ["O", 0.6346, 0.3295, 0.9624], ["Hf", 0.9528, 0.3632, 0.8687], ["O", 0.3312, 0.1625, 0.9631], ["Hf", 0.5328, 0.1454, 0.8808], ["O", 0.6403, 0.539, 0.7067], ["Hf", 0.5891, 0.784, 0.8124], ["O", 0.1887, 0.2062, 0.7083], ["O", 0.4643, 0.2836, 0.7239], ["O", 0.4229, 0.449, 0.8953], ["O", 0.9609, 0.4684, 0.9065], ["O", 0.184, 0.8691, 0.6586], ["Hf", 0.1335, 0.0198, 0.6871], ["O", 0.8271, 0.1627, 0.9627], ["O", 0.2356, 0.7016, 0.7134], ["O", 0.5104, 0.9816, 0.7189], ["O", 0.0925, 0.5976, 0.7717], ["Hf", 0.8537, 0.0422, 0.7757], ["O", 0.6819, 0.8397, 0.9633], ["Hf", 0.3847, 0.3991, 0.8017], ["O", 0.9254, 0.2595, 0.7771], ["O", 0.3653, 0.0195, 0.9053], ["O", 0.7453, 0.2795, 0.8512], ["O", 0.4053, 0.5801, 0.8221], ["Hf", 0.3951, 0.9379, 0.8103], ["Hf", 0.8458, 0.8171, 0.9322], ["Hf", 0.4639, 0.1093, 0.7461], ["O", 0.1529, 0.3433, 0.9615], ["O", 0.5506, 0.9198, 0.8364], ["O", 0.6491, 0.327, 0.6568], ["O", 0.8323, 0.665, 0.9638], ["Y", 0.7182, 0.0327, 0.6939], ["Hf", 0.2086, 0.2921, 0.8778], ["O", 0.5091, 0.9907, 0.9627], ["O", 0.3229, 0.1825, 0.6593], ["O", 0.1902, 0.3678, 0.6581], ["O", 0.514, 0.996, 0.6574], ["Hf", 0.6046, 0.5518, 0.8715], ["O", 0.012, 0.5082, 0.6588], ["Hf", 0.0983, 0.2617, 0.7424], ["Hf", 0.1784, 0.5136, 0.687], ["O", 0.8835, 0.1039, 0.7287], ["O", 0.6587, 0.7389, 0.8536], ["Hf", 0.2172, 0.5949, 0.8063], ["O", 0.3033, 0.6469, 0.9609], ["O", 0.2452, 0.1905, 0.9117], ["O", 0.67, 0.0916, 0.8983], ["O", 0.9811, 0.1911, 0.8718], ["Hf", 0.198, 0.9873, 0.9313], ["Hf", 0.6285, 0.2871, 0.8137], ["O", 0.268, 0.2826, 0.8368], ["O", 0.5778, 0.4316, 0.8345], ["Hf", 0.4433, 0.3324, 0.9328], ["O", 0.7556, 0.9116, 0.9099], ["O", 0.8338, 0.6527, 0.6574], ["O", 0.487, 0.486, 0.9625], ["O", 0.4805, 0.2886, 0.7808], ["O", 0.6998, 0.8437, 0.6568], ["O", 0.0569, 0.0958, 0.7691], ["O", 0.7121, 0.3024, 0.7311], ["Y", 0.8047, 0.4852, 0.933], ["Y", 0.1046, 0.7793, 0.743], ["O", 0.2278, 0.7645, 0.8264], ["O", 0.6719, 0.8485, 0.7701], ["O", 0.8344, 0.1803, 0.6577], ["O", 0.9869, 0.4962, 0.964], ["O", 0.4518, 0.1164, 0.8385], ["Hf", 0.4011, 0.3685, 0.6898], ["O", 0.5788, 0.112, 0.7848], ["O", 0.0009, 0.9806, 0.9616]]}, "structure_after_r2scan": {"lattice_angstrom": [[9.228, 5.328, 0.0], [-9.228, 5.328, 0.0], [0.0, 0.0, 44.189]], "sites_fractional": [["Si", 0.0058, 0.5037, 0.6203], ["Si", 0.1703, 0.8406, 0.6204], ["Si", 0.9997, 0.004, 0.6192], ["Si", 0.1721, 0.339, 0.6206], ["Si", 0.338, 0.6731, 0.6202], ["Si", 0.335, 0.171, 0.6209], ["Si", 0.503, 0.5042, 0.6202], ["Si", 0.6763, 0.8368, 0.6202], ["Si", 0.5068, 0.003, 0.6198], ["Si", 0.663, 0.3334, 0.6207], ["Si", 0.8351, 0.664, 0.6202], ["Si", 0.8353, 0.1752, 0.6218], ["C", 0.17, 0.6727, 0.6067], ["C", 0.338, 0.0047, 0.6067], ["C", 0.1689, 0.1703, 0.6063], ["C", 0.3369, 0.5059, 0.6062], ["C", 0.506, 0.8355, 0.6064], ["C", 0.4995, 0.336, 0.606], ["C", 0.6707, 0.6682, 0.6059], ["C", 0.8357, 0.0075, 0.606], ["C", 0.6686, 0.1704, 0.606], ["C", 0.8359, 0.4988, 0.6065], ["C", 0.0013, 0.8352, 0.6065], ["C", 0.0043, 0.3371, 0.6066], ["Si", 0.167, 0.6677, 0.5634], ["Si", 0.3343, 0.0012, 0.5635], ["Si", 0.1671, 0.1676, 0.5634], ["Si", 0.334, 0.5012, 0.5634], ["Si", 0.5012, 0.8333, 0.5634], ["Si", 0.4996, 0.3334, 0.5634], ["Si", 0.6672, 0.6667, 0.5633], ["Si", 0.8335, 0.0018, 0.5634], ["Si", 0.6671, 0.1673, 0.5634], ["Si", 0.8336, 0.4992, 0.5635], ["Si", 0.0001, 0.8332, 0.5634], ["Si", 0.0003, 0.3334, 0.5636], ["C", 0.1667, 0.5, 0.5491], ["C", 0.3333, 0.8333, 0.5491], ["C", 0.1667, 1.0, 0.5491], ["C", 0.3333, 0.3333, 0.5491], ["C", 0.5, 0.6667, 0.5491], ["C", 0.5, 0.1667, 0.5491], ["C", 0.6667, 0.5, 0.5491], ["C", 0.8333, 0.8333, 0.5491], ["C", 0.6667, 1.0, 0.5491], ["C", 0.8333, 0.3333, 0.5491], ["C", 0.0, 0.6667, 0.5491], ["C", 0.0, 0.1667, 0.5491], ["Si", 0.1667, 0.5, 0.5062], ["Si", 0.3333, 0.8333, 0.5062], ["Si", 0.1667, 1.0, 0.5062], ["Si", 0.3333, 0.3333, 0.5062], ["Si", 0.5, 0.6667, 0.5062], ["Si", 0.5, 0.1667, 0.5062], ["Si", 0.6667, 0.5, 0.5062], ["Si", 0.8333, 0.8333, 0.5062], ["Si", 0.6667, 1.0, 0.5062], ["Si", 0.8333, 0.3333, 0.5062], ["Si", 0.0, 0.6667, 0.5062], ["Si", 0.0, 0.1667, 0.5062], ["C", 0.1667, 0.6667, 0.4919], ["C", 0.3333, 0.0, 0.4919], ["C", 0.1667, 0.1667, 0.4919], ["C", 0.3333, 0.5, 0.4919], ["C", 0.5, 0.8333, 0.4919], ["C", 0.5, 0.3333, 0.4919], ["C", 0.6667, 0.6667, 0.4919], ["C", 0.8333, 0.0, 0.4919], ["C", 0.6667, 0.1667, 0.4919], ["C", 0.8333, 0.5, 0.4919], ["C", 0.0, 0.8333, 0.4919], ["C", 0.0, 0.3333, 0.4919], ["Si", 0.1667, 0.6667, 0.4492], ["Si", 0.3333, 0.0, 0.4492], ["Si", 0.1667, 0.1667, 0.4492], ["Si", 0.3333, 0.5, 0.4492], ["Si", 0.5, 0.8333, 0.4492], ["Si", 0.5, 0.3333, 0.4492], ["Si", 0.6667, 0.6667, 0.4492], ["Si", 0.8333, 0.0, 0.4492], ["Si", 0.6667, 0.1667, 0.4492], ["Si", 0.8333, 0.5, 0.4492], ["Si", 0.0, 0.8333, 0.4492], ["Si", 0.0, 0.3333, 0.4492], ["C", 1.0, 0.5, 0.4351], ["C", 0.1667, 0.8333, 0.4351], ["C", 0.0, 0.0, 0.4351], ["C", 0.1667, 0.3333, 0.4351], ["C", 0.3333, 0.6667, 0.4351], ["C", 0.3333, 0.1667, 0.4351], ["C", 0.5, 0.5, 0.4351], ["C", 0.6667, 0.8333, 0.4351], ["C", 0.5, 1.0, 0.4351], ["C", 0.6667, 0.3333, 0.4351], ["C", 0.8333, 0.6667, 0.4351], ["C", 0.8333, 0.1667, 0.4351], ["Si", 1.0, 0.5, 0.3922], ["Si", 0.1667, 0.8333, 0.3922], ["Si", 0.0, 0.0, 0.3922], ["Si", 0.1667, 0.3333, 0.3922], ["Si", 0.3333, 0.6667, 0.3922], ["Si", 0.3333, 0.1667, 0.3922], ["Si", 0.5, 0.5, 0.3922], ["Si", 0.6667, 0.8333, 0.3922], ["Si", 0.5, 1.0, 0.3922], ["Si", 0.6667, 0.3333, 0.3922], ["Si", 0.8333, 0.6667, 0.3922], ["Si", 0.8333, 0.1667, 0.3922], ["C", 0.1667, 0.6667, 0.378], ["C", 0.3333, 0.0, 0.378], ["C", 0.1667, 0.1667, 0.378], ["C", 0.3333, 0.5, 0.378], ["C", 0.5, 0.8333, 0.378], ["C", 0.5, 0.3333, 0.378], ["C", 0.6667, 0.6667, 0.378], ["C", 0.8333, 0.0, 0.378], ["C", 0.6667, 0.1667, 0.378], ["C", 0.8333, 0.5, 0.378], ["C", 0.0, 0.8333, 0.378], ["C", 0.0, 0.3333, 0.378], ["H", 0.1667, 0.6667, 0.3538], ["H", 0.3333, 0.0, 0.3538], ["H", 0.1667, 0.1667, 0.3538], ["H", 0.3333, 0.5, 0.3538], ["H", 0.5, 0.8333, 0.3538], ["H", 0.5, 0.3333, 0.3538], ["H", 0.6667, 0.6667, 0.3538], ["H", 0.8333, 0.0, 0.3538], ["H", 0.6667, 0.1667, 0.3538], ["H", 0.8333, 0.5, 0.3538], ["H", 0.0, 0.8333, 0.3538], ["H", 0.0, 0.3333, 0.3538], ["Si", 0.9952, 0.4966, 0.0013], ["Si", 0.1651, 0.8302, 0.9997], ["Si", 0.9976, 0.9936, 0.9987], ["Si", 0.1618, 0.3304, 0.9991], ["Si", 0.3266, 0.6606, 0.9981], ["Si", 0.3308, 0.1621, 0.0011], ["Si", 0.4943, 0.4946, 0.9995], ["Si", 0.6654, 0.8286, 0.0005], ["Si", 0.498, 0.9944, 0.9993], ["Si", 0.6563, 0.3274, 0.9996], ["Si", 0.8315, 0.6627, 0.001], ["Si", 0.8304, 0.1638, 0.9997], ["C", 0.1636, 0.6636, 0.014], ["C", 0.3326, 0.9965, 0.0141], ["C", 0.1628, 0.1633, 0.0129], ["C", 0.3294, 0.4967, 0.0134], ["C", 0.496, 0.8267, 0.0132], ["C", 0.4946, 0.3299, 0.0148], ["C", 0.6631, 0.6614, 0.0138], ["C", 0.8325, 0.9976, 0.0137], ["C", 0.6634, 0.1639, 0.0135], ["C", 0.8272, 0.494, 0.0141], ["C", 0.9983, 0.8298, 0.0144], ["C", 0.9964, 0.3297, 0.0141], ["Si", 0.1665, 0.6664, 0.0567], ["Si", 0.3335, 0.9993, 0.0568], ["Si", 0.1656, 0.1661, 0.0565], ["Si", 0.3326, 0.4995, 0.0564], ["Si", 0.4987, 0.8316, 0.0564], ["Si", 0.4991, 0.3328, 0.0572], ["Si", 0.6657, 0.6656, 0.0568], ["Si", 0.8336, 0.9998, 0.0566], ["Si", 0.666, 0.1663, 0.0566], ["Si", 0.832, 0.4986, 0.057], ["Si", 0.9998, 0.8329, 0.0569], ["Si", 0.9993, 0.3324, 0.0569], ["C", 0.1667, 0.5, 0.0711], ["C", 0.3333, 0.8333, 0.0711], ["C", 0.1667, 1.0, 0.0711], ["C", 0.3333, 0.3333, 0.0711], ["C", 0.5, 0.6667, 0.0711], ["C", 0.5, 0.1667, 0.0711], ["C", 0.6667, 0.5, 0.0711], ["C", 0.8333, 0.8333, 0.0711], ["C", 0.6667, 1.0, 0.0711], ["C", 0.8333, 0.3333, 0.0711], ["C", 0.0, 0.6667, 0.0711], ["C", 0.0, 0.1667, 0.0711], ["Si", 0.1667, 0.5, 0.114], ["Si", 0.3333, 0.8333, 0.114], ["Si", 0.1667, 1.0, 0.114], ["Si", 0.3333, 0.3333, 0.114], ["Si", 0.5, 0.6667, 0.114], ["Si", 0.5, 0.1667, 0.114], ["Si", 0.6667, 0.5, 0.114], ["Si", 0.8333, 0.8333, 0.114], ["Si", 0.6667, 1.0, 0.114], ["Si", 0.8333, 0.3333, 0.114], ["Si", 0.0, 0.6667, 0.114], ["Si", 0.0, 0.1667, 0.114], ["C", 0.1667, 0.6667, 0.1282], ["C", 0.3333, 0.0, 0.1282], ["C", 0.1667, 0.1667, 0.1282], ["C", 0.3333, 0.5, 0.1282], ["C", 0.5, 0.8333, 0.1282], ["C", 0.5, 0.3333, 0.1282], ["C", 0.6667, 0.6667, 0.1282], ["C", 0.8333, 0.0, 0.1282], ["C", 0.6667, 0.1667, 0.1282], ["C", 0.8333, 0.5, 0.1282], ["C", 0.0, 0.8333, 0.1282], ["C", 0.0, 0.3333, 0.1282], ["Si", 0.1667, 0.6667, 0.171], ["Si", 0.3333, 0.0, 0.171], ["Si", 0.1667, 0.1667, 0.171], ["Si", 0.3333, 0.5, 0.171], ["Si", 0.5, 0.8333, 0.171], ["Si", 0.5, 0.3333, 0.171], ["Si", 0.6667, 0.6667, 0.171], ["Si", 0.8333, 0.0, 0.171], ["Si", 0.6667, 0.1667, 0.171], ["Si", 0.8333, 0.5, 0.171], ["Si", 0.0, 0.8333, 0.171], ["Si", 0.0, 0.3333, 0.171], ["C", 1.0, 0.5, 0.1851], ["C", 0.1667, 0.8333, 0.1851], ["C", 0.0, 0.0, 0.1851], ["C", 0.1667, 0.3333, 0.1851], ["C", 0.3333, 0.6667, 0.1851], ["C", 0.3333, 0.1667, 0.1851], ["C", 0.5, 0.5, 0.1851], ["C", 0.6667, 0.8333, 0.1851], ["C", 0.5, 1.0, 0.1851], ["C", 0.6667, 0.3333, 0.1851], ["C", 0.8333, 0.6667, 0.1851], ["C", 0.8333, 0.1667, 0.1851], ["Si", 1.0, 0.5, 0.2279], ["Si", 0.1667, 0.8333, 0.2279], ["Si", 0.0, 0.0, 0.2279], ["Si", 0.1667, 0.3333, 0.2279], ["Si", 0.3333, 0.6667, 0.2279], ["Si", 0.3333, 0.1667, 0.2279], ["Si", 0.5, 0.5, 0.2279], ["Si", 0.6667, 0.8333, 0.2279], ["Si", 0.5, 1.0, 0.2279], ["Si", 0.6667, 0.3333, 0.2279], ["Si", 0.8333, 0.6667, 0.2279], ["Si", 0.8333, 0.1667, 0.2279], ["C", 0.1667, 0.6667, 0.2422], ["C", 0.3333, 0.0, 0.2422], ["C", 0.1667, 0.1667, 0.2422], ["C", 0.3333, 0.5, 0.2422], ["C", 0.5, 0.8333, 0.2422], ["C", 0.5, 0.3333, 0.2422], ["C", 0.6667, 0.6667, 0.2422], ["C", 0.8333, 0.0, 0.2422], ["C", 0.6667, 0.1667, 0.2422], ["C", 0.8333, 0.5, 0.2422], ["C", 0.0, 0.8333, 0.2422], ["C", 0.0, 0.3333, 0.2422], ["H", 0.1667, 0.6667, 0.2664], ["H", 0.3333, 0.0, 0.2664], ["H", 0.1667, 0.1667, 0.2664], ["H", 0.3333, 0.5, 0.2664], ["H", 0.5, 0.8333, 0.2664], ["H", 0.5, 0.3333, 0.2664], ["H", 0.6667, 0.6667, 0.2664], ["H", 0.8333, 0.0, 0.2664], ["H", 0.6667, 0.1667, 0.2664], ["H", 0.8333, 0.5, 0.2664], ["H", 0.0, 0.8333, 0.2664], ["H", 0.0, 0.3333, 0.2664], ["Y", 0.7654, 0.9693, 0.8624], ["Y", 0.8228, 0.4014, 0.6872], ["O", 0.023, 0.385, 0.7172], ["O", 0.7759, 0.4192, 0.7856], ["O", 0.5036, 0.5031, 0.6572], ["Y", 0.4959, 0.6574, 0.7425], ["O", 0.3213, 0.4686, 0.7123], ["O", 0.0798, 0.4357, 0.8334], ["O", 0.6362, 0.7986, 0.7095], ["O", 0.5985, 0.3297, 0.9017], ["Hf", 0.6725, 0.9972, 0.9386], ["Hf", 0.9133, 0.3976, 0.7571], ["O", 0.7478, 0.6169, 0.9065], ["O", 0.5693, 0.5418, 0.776], ["O", 0.0209, 0.8691, 0.9085], ["Hf", 0.6467, 0.4352, 0.7489], ["O", 0.1764, 0.4373, 0.8943], ["Hf", 0.7579, 0.7278, 0.6896], ["O", 0.9984, 0.0027, 0.656], ["O", 0.2693, 0.9643, 0.7134], ["O", 0.4287, 0.7382, 0.7834], ["O", 0.3296, 0.6828, 0.6581], ["O", 0.1725, 0.84, 0.963], ["Hf", 0.3519, 0.8669, 0.6858], ["O", 0.8261, 0.9504, 0.8167], ["Hf", 0.1436, 0.4871, 0.9369], ["O", 0.9608, 0.8368, 0.7091], ["O", 0.3065, 0.9272, 0.7703], ["O", 0.8752, 0.5529, 0.7318], ["O", 0.2545, 0.3975, 0.7747], ["O", 0.6352, 0.3281, 0.9623], ["Hf", 0.9608, 0.3526, 0.8681], ["O", 0.3327, 0.1594, 0.9636], ["Hf", 0.5336, 0.1375, 0.8804], ["O", 0.6192, 0.5425, 0.7128], ["Hf", 0.6096, 0.7501, 0.8098], ["O", 0.1939, 0.19, 0.7074], ["O", 0.4725, 0.2712, 0.7229], ["O", 0.4272, 0.4383, 0.8946], ["O", 0.9608, 0.4555, 0.9061], ["O", 0.1846, 0.8625, 0.6583], ["Hf", 0.1291, 0.0007, 0.6868], ["O", 0.823, 0.1564, 0.9621], ["O", 0.2301, 0.6892, 0.712], ["O", 0.515, 0.974, 0.717], ["O", 0.0983, 0.576, 0.7708], ["Hf", 0.8696, 0.024, 0.7742], ["O", 0.6803, 0.8344, 0.9632], ["Hf", 0.3921, 0.373, 0.8038], ["O", 0.942, 0.2448, 0.7754], ["O", 0.3659, 0.0251, 0.9056], ["O", 0.755, 0.2644, 0.8504], ["O", 0.4129, 0.5532, 0.8238], ["Hf", 0.4138, 0.908, 0.8084], ["Hf", 0.8452, 0.8096, 0.9321], ["Hf", 0.4673, 0.0921, 0.7456], ["O", 0.1516, 0.3397, 0.9618], ["O", 0.5658, 0.8868, 0.8332], ["O", 0.6502, 0.331, 0.6574], ["O", 0.8326, 0.6597, 0.9638], ["Y", 0.7217, 0.0201, 0.6936], ["Hf", 0.2103, 0.2826, 0.8783], ["O", 0.511, 0.9868, 0.9625], ["O", 0.3249, 0.1737, 0.6587], ["O", 0.1898, 0.3593, 0.6577], ["O", 0.5123, 0.9918, 0.6569], ["Hf", 0.6099, 0.5291, 0.8715], ["O", 0.0192, 0.5048, 0.6582], ["Hf", 0.1087, 0.2524, 0.741], ["Hf", 0.1837, 0.5065, 0.6863], ["O", 0.8914, 0.0893, 0.7274], ["O", 0.6788, 0.7159, 0.8516], ["Hf", 0.2294, 0.5676, 0.8046], ["O", 0.3035, 0.6431, 0.9609], ["O", 0.2416, 0.1881, 0.9136], ["O", 0.6563, 0.0674, 0.8969], ["O", 0.982, 0.178, 0.8726], ["Hf", 0.1962, 0.9854, 0.9319], ["Hf", 0.6346, 0.2599, 0.813], ["O", 0.2701, 0.2563, 0.8383], ["O", 0.5779, 0.3971, 0.8357], ["Hf", 0.4475, 0.3266, 0.9331], ["O", 0.7532, 0.9, 0.9092], ["O", 0.8306, 0.6479, 0.6572], ["O", 0.4854, 0.48, 0.9623], ["O", 0.4862, 0.2646, 0.7801], ["O", 0.7037, 0.8414, 0.6568], ["O", 0.0729, 0.0834, 0.7666], ["O", 0.7117, 0.2769, 0.7317], ["Y", 0.8094, 0.479, 0.933], ["Y", 0.1094, 0.7608, 0.7428], ["O", 0.2461, 0.7383, 0.8249], ["O", 0.6986, 0.823, 0.768], ["O", 0.8299, 0.1917, 0.6588], ["O", 0.9899, 0.4929, 0.9639], ["O", 0.4629, 0.0837, 0.8374], ["Hf", 0.4012, 0.3516, 0.6895], ["O", 0.5894, 0.0898, 0.7833], ["O", 0.9998, 0.9768, 0.9614]]}, "definitions": "The barrier for holes is the channel's valence edge less the insulator's, and that for electrons is the insulator's conduction edge less the channel's. By our own rule, the glass's valence edge passes over one filled level for every 20 anions, which in oxides usually puts it 0.2 to 0.7 eV under the highest, and with nitrogen can put it further. Its conduction edge passes over up to as many empty levels that are spread over fewer than ten atoms.", "run_times": ["r²SCAN and HSE06 on the channel's crystal (8 atoms): 8 s on 16 vCPUs (Intel Xeon).", "melt, quench and vibrations of the glass with PET-MAD, 6 runs (87 atoms): 1,227 to 1,283 s each on 4 vCPUs (AMD EPYC).", "r²SCAN relaxation of the glass in the DFT code, 6 runs (87 atoms): 89 to 566 s each on 16 vCPUs (AMD EPYC, Intel Xeon).", "levels of the glass in the DFT code, once with HSE06 and twice with dielectric-dependent PBE0, 6 runs (87 atoms): 328 to 394 s each on 16 vCPUs (AMD EPYC).", "melt and quench of the insulator on the channel with PET-MAD, 10 runs (267 atoms): 871 to 2,820 s each on 16 vCPUs (AMD EPYC, Intel Xeon).", "r²SCAN relaxation of the stack in the DFT code, 10 runs (363 atoms): 194 to 399 s each on 16 vCPUs (AMD EPYC, Intel Xeon)."]}